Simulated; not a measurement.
{"formula": "Fe2(PO4)Cl", "space_group": "C2/c", "property": "magnetic ordering temperature, exchange couplings and magnons", "method": {"name": "r²SCAN+U (U = 2.5 eV on Fe) fit to collinear orders' energies, with a classical Monte Carlo", "program": "The DFT code and UppASD 6.0.2", "known_error": "On oxides and fluorides with a U it was mostly too low, and came within a quarter of the measured ordering temperature for 7 of 9 in our first test but only 1 of 11 in a second, where it gave 0.1 to 2 times the measured one, and it was far too high for a ferromagnetic iodide."}, "notes": ["These values belong to the calculated collinear order, which may well not be the real one, and another order would have others.", "The couplings are from the energies of collinear orders, with the relaxed crystal held. 63 runs were made, in cells of up to 64 atoms. The k-meshes have 12 to 24 points.", "The model leaves out anisotropy, which can hold a collinear order against a small gain.", "The Curie–Weiss temperature is much rougher than an ordering temperature, and can have the wrong sign where couplings compete.", "A coupling's neighbours are the number of such pairs that an atom of its first site has, on average.", "With the same couplings, quantum spins S would have mean-field and Curie–Weiss temperatures (S + 1)/S times as large as these classical ones.", "With a U the couplings and magnons may still be too strong. Classical spins order too low, which can hide that in the temperature.", "An element's sites are numbered as they come in the structure.", "The remaining notes are on the crystal's structure and ground state.", "In our tests on oxides, the gap in r²SCAN with a U missed measured ones by 0.5 eV on average, and was about as often too wide as too narrow.", "r²SCAN+U can choose the wrong magnetic order, or give one to a crystal that really has none."], "caution": "Some of these results are doubtful; see the notes after them.", "values": {"curie_temperature_K": null, "mean_field_temperature_K": null, "curie_weiss_temperature_K": -52, "model_keeps_the_order": false, "magnon_bandwidth_meV": null, "mean_spins_with_what_they_induce_μB": {"Fe1": 4.0, "Fe2": 4.0, "Fe3": 4.0}, "chief_couplings": [{"pair": "Fe1–Fe3", "distance_Å": 3.05, "neighbours": 2, "spins": "half opposed", "J_meV": 0.07}, {"pair": "Fe1–Fe3", "distance_Å": 3.88, "neighbours": 2, "spins": "half opposed", "J_meV": -0.7}, {"pair": "Fe1–Fe3", "distance_Å": 5.52, "neighbours": 2, "spins": "half opposed", "J_meV": -0.07}, {"pair": "Fe1–Fe3", "distance_Å": 5.96, "neighbours": 2, "spins": "half opposed", "J_meV": -0.7}, {"pair": "Fe1–Fe3", "distance_Å": 7.33, "neighbours": 2, "spins": "half opposed", "J_meV": -0.07}, {"pair": "Fe2–Fe3", "distance_Å": 3.08, "neighbours": 2, "spins": "parallel", "J_meV": 1.1}, {"pair": "Fe2–Fe3", "distance_Å": 4.04, "neighbours": 2, "spins": "opposed", "J_meV": -1.6}, {"pair": "Fe2–Fe3", "distance_Å": 5.17, "neighbours": 2, "spins": "opposed", "J_meV": -0.12}, {"pair": "Fe2–Fe3", "distance_Å": 5.82, "neighbours": 2, "spins": "parallel", "J_meV": -0.06}, {"pair": "Fe2–Fe3", "distance_Å": 5.82, "neighbours": 2, "spins": "opposed", "J_meV": 0.04}, {"pair": "Fe2–Fe3", "distance_Å": 6.21, "neighbours": 2, "spins": "parallel", "J_meV": -0.37}, {"pair": "Fe2–Fe3", "distance_Å": 7.37, "neighbours": 2, "spins": "opposed", "J_meV": -0.06}, {"pair": "Fe1–Fe2", "distance_Å": 3.52, "neighbours": 2, "spins": "half opposed", "J_meV": 0.6}, {"pair": "Fe1–Fe2", "distance_Å": 5.9, "neighbours": 2, "spins": "half opposed", "J_meV": -0.32}, {"pair": "Fe1–Fe2", "distance_Å": 5.96, "neighbours": 2, "spins": "half opposed", "J_meV": -0.28}, {"pair": "Fe3–Fe3", "distance_Å": 5.07, "neighbours": 2, "spins": "opposed", "J_meV": -9.5}, {"pair": "Fe3–Fe3", "distance_Å": 6.14, "neighbours": 1, "spins": "parallel", "J_meV": -0.03}, {"pair": "Fe3–Fe3", "distance_Å": 6.48, "neighbours": 2, "spins": "opposed", "J_meV": -0.9}, {"pair": "Fe3–Fe3", "distance_Å": 6.67, "neighbours": 2, "spins": "opposed", "J_meV": -0.5}, {"pair": "Fe2–Fe2", "distance_Å": 5.11, "neighbours": 2, "spins": "opposed", "J_meV": 0.21}]}, "measured": ["Measured on Fe2(PO4)Cl (phase not stated): Curie-Weiss temperature -29 K (Curie-Weiss fit, 9-78 K, magnetic susceptibility)."], "structure": {"cell": {"a": 13.681, "b": 9.248, "c": 9.347, "beta": 132.18}, "sites": [["Fe", "4a", 0, 0, 0], ["Fe", "4e", 0, 0.2845, 0.25], ["Fe", "8f", 0.1884, 0.2569, 0.1777], ["P", "8f", 0.2299, 0.0119, 0.4798], ["O", "8f", 0.1287, 0.1016, 0.289], ["O", "8f", 0.1487, 0.064, 0.0181], ["O", "8f", 0.1705, 0.3846, 0.351], ["O", "8f", 0.1976, 0.4049, 0.0413], ["Cl", "8f", 0.0695, 0.2723, 0.5742]], "relaxed_in": "r²SCAN+U (U = 2.5 eV on Fe)", "starting_structure": "a measured one from the Crystallography Open Database"}, "ground_state": {"method": "r²SCAN+U", "program": "dft", "energy_above_hull_meV_per_atom": 0, "magnetic_order": "ferrimagnetic", "kind_of_order_is_decided_in_this_method": false}, "notes_on_the_results": {"notes": ["They are fitted to E = −Σ J e·e over pairs of unit vectors, so a positive J favours parallel spins. There are 36 couplings, out to 7.5 Å, which take in those of longer bonds. Of the couplings, 16 are too small to tell from none, and taken as none. The fit misses the energies by 0.01 meV per spin, where those energies span 14 meV per spin. One of the orders lies 0.33 meV per spin below the calculated order.", "All of one atom's couplings add up to: Fe1 0.00, Fe2 +4.42, Fe3 +24.2 meV. In such a sum each counts as positive where it favours this order. In the model, parallel spins lie 13 meV per spin above this order, with the structure held.", "Cooled in UppASD, the model ends in a spiral or canted state, 0.56 meV per spin below this order. That gain is 7.8% of the cooled state's energy. In that state the Fe1–Fe3 pairs at 3.88 Å that are parallel in this order have a mean cosine of −0.57, and the Fe3–Fe3 pairs at 6.48 Å that are opposed in this order have a mean cosine of −0.34.", "In a classical Monte Carlo (UppASD) the cooled state orders at 39 K, against 86 K in mean field. Since that state isn't the collinear order that was calculated, neither of its temperatures is given as a value. In a ferrimagnet the Curie–Weiss temperature describes only the susceptibility far above the transition, and says little about the transition itself.", "The remaining notes are on the crystal's structure and ground state.", "The magnetic order is undecided, since the lowest states are too close to rank with confidence."]}, "run_times": {"this_property": ["r²SCAN+U single point, 63 runs (spin-polarised): from 16 s (32 atoms, 24 k-points) to 71 s (64 atoms, 12 k-points) on 16 vCPUs, summing to 45 min.", "UppASD, classical Heisenberg Monte Carlo temperature scan with the model's ground state (8 spins and 76 couplings per cell, supercells of some thousands of spins): 23 s on 16 vCPUs (Intel Xeon).", "Together these used 12 vCPU-hours."]}}